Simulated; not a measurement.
{"formula": "AgFeF5", "space_group": "C2/c", "property": "electric field gradients and quadrupole couplings", "method": {"name": "r²SCAN+U (U = 2.5 eV on Fe)", "program": "dft", "known_error": "In our tests on 74 crystals, none a known magnet or with a U, 83 quadrupole couplings lay typically 10% from the measured ones, but small ones can be far off, and in four salts with nearly degenerate d orbitals Fe's Mössbauer splittings were mostly 1.6 to 3 times too large."}, "notes": ["The gradients are for atoms at rest. Vzz is the tensor's principal value of largest size. A site's number counts its element's sites in the structure's order.", "The gradients are those of the magnetic state, whose order, uneven filling of the orbitals or slight distortion can give a site a gradient or an asymmetry that the structure's symmetry forbids. Where it makes a site's atoms differ, the largest is given.", "The remaining notes are on the crystal's structure and ground state.", "r²SCAN+U can choose the wrong magnetic order, or give one to a crystal that really has none."], "caution": "Some of these results are doubtful; see the notes after them.", "values": {"sites": {"Ag": {"Vzz_1e21_V_per_m2": -14.2, "asymmetry": 0.2, "Vzz_axis": "at 90° to its shortest bond (to F)"}, "Fe": {"Vzz_1e21_V_per_m2": 1.81, "asymmetry": 0.85}, "F1": {"Vzz_1e21_V_per_m2": 11.9, "asymmetry": 0.11}, "F2": {"Vzz_1e21_V_per_m2": 16.3, "asymmetry": 0.03}, "F3": {"Vzz_1e21_V_per_m2": 10.9, "asymmetry": 0.7}}}, "structure": {"cell": {"a": 7.322, "b": 7.829, "c": 7.677, "beta": 115.61}, "sites": [["Ag", "4a", 0, 0, 0], ["Fe", "4b", 0, 0.5, 0], ["F", "4e", 0, 0.4649, 0.25], ["F", "8f", 0.0289, 0.2608, 0.9776], ["F", "8f", 0.2086, 0.0273, 0.3774]], "relaxed_in": "r²SCAN+U (U = 2.5 eV on Fe)", "starting_structure": "a calculated one, made by putting other elements into a structure from the Materials Project or the Crystallography Open Database and relaxing it with the learned potential PET-OMat"}, "ground_state": {"method": "r²SCAN+U", "program": "dft", "energy_above_hull_meV_per_atom": 19, "magnetic_order": "antiferromagnetic"}, "notes_on_the_results": {"notes": ["By Löwdin's projections, Ag's d orbitals hold 9.34 electrons, and dxy + dx²−y² − (dxz + dyz)/2 − dz² is −0.57, with z along the axis of Vzz. These counts move charge from anions to cations, so they compare only between sites with like neighbours, and to about 0.03 electron. A positive imbalance makes Vzz more positive, but uneven p orbitals, which aren't counted, often outweigh it.", "Where the asymmetry is near 1, Vzz's sign and axis say little.", "The remaining notes are on the crystal's structure and ground state.", "The crystal has moments on Ag, which has no U, and in our tests on such compounds the gap in r²SCAN+U was typically a third of HSE06's."]}, "run_times": {"this_property": ["r²SCAN+U single point with electric field gradients (14 atoms, 243 k-points, spin-polarised): 37 s on 16 vCPUs (AMD EPYC).", "r²SCAN+U single point (14 atoms, 243 k-points, spin-polarised): 36 s on 16 vCPUs (AMD EPYC).", "Together these used 19 vCPU-minutes."]}}